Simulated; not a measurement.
{"formula": "LaCuAuGa2", "space_group": "Imm2", "property": "optical response and colour of a metal", "method": {"name": "r²SCAN", "program": "dft", "known_error": "In our tests on 21 metals, its reflectance near 633 nm missed the measured one by 4 percentage points in the median, but by 19 to 28 in copper, TiN and AuAl₂, and in an earlier test by 38 in VN."}, "notes": ["The spectrum is that of independent particles, without local fields or spin–orbit coupling. The free electrons' damping isn't calculated, but taken as 0.1 eV. The transitions between bands are smeared by 0.1 eV, and their lifetimes, which would smooth peaks and dips, are left out.", "A reflectance is a flat surface's at normal incidence, and the colour is that of its mirror reflection in daylight. They and ε are means over polarisations. The film is free-standing and has that mean ε, and the sunlight is AM1.5G. The sphere is far smaller than the wavelength, and a value for a range is a mean over photon energy.", "r²SCAN puts the filled d bands of Cu and Au too high, so any transitions from them begin too low, in a true metal by some tenths of an eV. r²SCAN misplaces the f levels of La, so the transitions from or to them are unreliable.", "The lowest plasmon is taken as the first energy at which ε₁ rises through zero with an ε₂ under 2, or under 5 if that zero is sharp. The strongest peak of energy loss can lie far higher. Over 8 eV ε₁ often grazes zero, so the plasmon can be many eV wide, and another zero could have counted. Its energy hasn't been tested against measurement."], "values": {"unscreened_plasma_energy_of_free_electrons_eV": 4.98, "least_unscreened_plasma_energy_over_polarisations_eV": 4.65, "polarisation_of_plasmon_and_onset": "along a", "lowest_plasmon_eV": 12.72, "interband_onset_eV": null, "reflectance_percent": {"450 nm": 50, "550 nm": 58, "633 nm": 61, "650 nm": 63}, "permittivity_at_633_nm": {"ε1": -8.0, "ε2": 16}, "interband_ε2": {"0.5 eV": 59, "0.75 eV": 51, "1 eV": 35, "1.25 eV": 30, "1.5 eV": 28, "2 eV": 15, "3 eV": 8.8, "5 eV": 7.1}, "plasmonic_quality_−ε1/ε2_at_633_nm": 0.51, "colour_CIELAB": {"L*": 80, "a*": -2, "b*": 7, "C*": 7}, "sunlight_absorbed_by_an_opaque_piece_percent": 36, "daylight_through_a_10_nm_film_percent": 29, "width_of_hyperbolic_range_eV": 0.0, "absorption_of_a_small_sphere_in_water_um2_per_um3": {"400 to 700 nm": 22, "700 to 1350 nm": 4.5}, "mean_interband_ε2_from_800_to_2500_nm": 40}, "structure": {"cell": {"a": 4.367, "b": 4.402, "c": 10.251}, "sites": [["La", "2a", 0, 0, 0], ["Cu", "2a", 0, 0, 0.3785], ["Au", "2b", 0, 0.5, 0.2465], ["Ga", "2a", 0, 0, 0.6105], ["Ga", "2b", 0, 0.5, 0.7576]], "relaxed_in": "r²SCAN", "starting_structure": "a calculated one from the Alexandria database"}, "ground_state": {"method": "r²SCAN", "program": "dft", "energy_above_hull_meV_per_atom": 76, "magnetic_order": "none"}, "notes_on_the_results": {"notes": ["The free electrons' plasma energy is 4.98 eV (5.3 along a, 5.0 along b and 4.7 along c). The plasmon is given for light polarised along a, where the crystal conducts best. That polarisation's ε₁ first rises through zero at 3.04 eV, but with an ε₂ of 7.0 that is too damped to count as a plasmon. The lowest zero that is sharp, or has little loss, is the plasmon at 12.72 eV.", "For light polarised along a, the ε₂ of the transitions between bands is already over 1 at 0.3 eV, the lowest energy that is looked at, so no onset is given. A clear window, in which it stays under 1 just above the plasmon, is looked for only where the plasmon lies under 5 eV.", "At 633 nm, by axis, ε is −8.1 + 19i along a, −12 + 20i along b and −4.6 + 8.2i along c. Depending on the polarisation, it reflects 62% along a, 67% along b and 54% along c, a contrast of 13 points.", "The absorption of a small sphere of it in water has no strong, clear peak between 0.5 and 5 eV, but rises to 69 μm² per μm³ by 5 eV. The sphere's plasmon needs ε₁ near −3.5 and a small ε₂.", "From 2.70 eV to 3.88 eV, ε₁ is negative for one polarisation and positive for another, and that is the widest of several such stretches. But to count as hyperbolic it has to be larger in size than ε₂ in both, and no such range is 0.05 eV wide. Within that stretch it comes nearest at 3.44 eV, where ε is 2.8 + 9.7i along a, −2.6 + 8.4i along b and 0.84 + 10i along c."]}, "run_times": {"this_property": ["r²SCAN single point with independent-particle optics (5 atoms, 600 k-points, 80 bands, k·p interpolation between the k-points): 2.0 min on 4 vCPUs (Intel Xeon)."]}}